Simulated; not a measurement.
{"material": "PdCu₃ on α-Ga₂O₃(11-20)", "family": "contacts to zinc oxide and gallium oxide", "design": {"semiconductor": "alpha-Ga2O3", "face": "(11-20)", "contact": "PdCu3"}, "name": "PdCu₃ on α-Ga₂O₃(11-20)", "semiconductor": "alpha-Ga2O3", "semiconductor_face": "(11-20)", "contact": "PdCu3", "contact_structure": "relaxed from COD 5910109", "contact_space_group": "Pm-3m", "spin": "none, so any magnetic order is left out", "terminating_element": null, "segregated_element": null, "method": "Periodic cells of alternating semiconductor and contact, each with two interfaces and its own orientation of the contact, which takes the strain. The learned potential PET-MAD chose each cell's endings and arrangement. Our DFT code then relaxed all but the semiconductor's middle in r²SCAN (PAW, 480 eV). A barrier joins r²SCAN's Fermi level to the bulk's HSE06 band edges through the electrostatic potential in that middle, with spin–orbit coupling in the valence edge. It and the interface energy are means of the cell's two interfaces. The interface energy is against the bulk semiconductor and the strained contact, whose strain energy is the learned potential's, at the chemical potentials given, which are in the middle of any range that is left free, and against the pure element for any added atoms. That with no reservoir has each cell at the potentials that favour it least, of those that the two crystals allow. A relaxation has settled once its forces are under 0.12 eV/Å and the next step promises under 0.03 eV, or once they are under 0.35 eV/Å and two steps have gained under 0.03 eV.", "check_against_measurements": {"summary": "This method failed its comparison with measurements on such contacts. Against published electron barriers of 28 contacts on ZnO and β-Ga₂O₃, it was 0.57 eV off (root mean square), and 0.28 eV too low on average. The difference between two contacts was 0.75 eV off, which is worse than the 0.25 eV of predicting none, as it makes barriers vary with the metal far more than measured ones do. Compounds and interface energies are unchecked. That comparison came before the search was made to favour stoichiometric faces, and a rerun of most of its cases was still worse than predicting none. The calculated gaps of ZnO and β-Ga₂O₃ are only 2.50 and 4.19 eV, against a measured 3.35 (as quoted in Allen's thesis, University of Canterbury, 2008) and 4.88 (as quoted by Mock et al., Physical Review B 96, 245205, 2017), so hole barriers are probably too low. So these values are this method's, and aren't known to be a real contact's.", "properties": {}}, "notes": ["with one cell, the barrier is that of the arrangement found, and another search could give a different one", "every interface is clean and at 0 K; the search lets the outer 3 to 4 Å of each crystal mix, which for a reactive metal can take up most or all of the contact, as that may be only 11 Å thick", "the search is short and can miss the lowest arrangement, and the barriers have no image lowering or band bending", "the k-mesh is shifted to leave out the zone's centre, so states at a band's very edge aren't sampled; a negative barrier means that the Fermi level lies in the band, and its size is rough", "VASP supplied the band edges' small steps from the k-mesh to the true extrema, and the spin–orbit shift", "in choosing the cells, any more or less O than a stoichiometric face has was priced at whichever end of the semiconductor's range of chemical potentials favours it least"], "electron_barrier_eV": 1.58, "hole_barrier_eV": 3.05, "hse06_band_gap_eV": 4.62, "interface_energy_J_per_m2": 2.11, "interface_energy_with_no_reservoir_J_per_m2": 2.12, "values_are": "means over the cells", "cells_without_a_result": 0, "barrier_standard_error_eV": 1.07, "barrier_standard_error_is": "from the difference between a cell's two interfaces", "chemical_potentials_against_the_elements_eV": {"Ga": -2.59, "O": -1.72, "Pd": -0.2, "Cu": -0.07}, "cells": [{"contact_face": "(110)", "contact_strains_percent": [5.6, -4.0], "area_angstrom2": 38.7, "formula": "Cu29Ga38O57Pd10", "electron_barrier_eV": 1.58, "hole_barrier_eV": 3.05, "interface_energy_J_per_m2": 2.11, "rough_electron_barriers_at_the_semiconductors_upper_and_lower_faces_from_the_field_in_its_middle_eV": [2.65, 0.51], "k_mesh": [6, 4, 1], "largest_force_eV_per_angstrom": 0.071, "relaxation_settled": true, "thickest_mixed_layer_angstrom": 0.0, "contact_atoms": 39, "contact_atoms_over_3.6_angstrom_from_the_semiconductors": 24, "structure_from_the_learned_potential": {"lattice_angstrom": [[5.325, 0.0, 0.0], [0.659, 7.264, 0.0], [2.335, -0.789, 37.325]], "species": ["Pd", "Pd", "Cu", "Cu", "Cu", "Cu", "Cu", "Cu", "Cu", "Cu", "Pd", "Pd", "O", "O", "O", "Ga", "Ga", "Ga", "Ga", "O", "O", "O", "O", "O", "O", "Ga", "Ga", "Ga", "Ga", "O", "O", "O", "O", "O", "O", "Ga", "Ga", "Ga", "Ga", "O", "O", "O", "O", "O", "O", "Ga", "Ga", "Ga", "Ga", "O", "O", "O", "O", "O", "O", "Ga", "Ga", "Ga", "Ga", "O", "O", "O", "O", "O", "O", "Ga", "Ga", "Ga", "Ga", "O", "O", "O", "O", "O", "O", "Ga", "Ga", "Ga", "Ga", "O", "O", "O", "O", "O", "O", "Ga", "Ga", "Ga", "Ga", "O", "O", "O", "O", "O", "O", "Ga", "Ga", "Ga", "Ga", "O", "O", "O", "O", "O", "O", "Ga", "Ga", "Cu", "Cu", "Cu", "Pd", "Cu", "Pd", "Cu", "Cu", "Cu", "Cu", "Cu", "Cu", "Cu", "Pd", "Pd", "Cu", "Cu", "Cu", "Cu", "Cu", "Cu", "Pd", "Pd", "Cu", "Cu", "Cu", "Cu"], "cartesian_positions_angstrom": [[2.694, -0.005, -16.319], [3.019, 3.626, -16.305], [0.368, 3.661, -16.291], [0.681, 7.226, -16.277], [1.445, 1.82, -15.057], [4.262, 1.799, -15.031], [4.504, 5.402, -15.0], [1.865, 5.478, -14.996], [2.842, 0.093, -13.846], [2.846, 3.5, -13.829], [5.467, 3.535, -13.586], [0.246, 0.085, -13.598], [0.565, 5.428, -12.211], [3.406, 0.546, -12.048], [2.274, 2.99, -12.008], [4.171, 2.657, -11.543], [1.717, 1.068, -11.228], [4.506, 6.185, -11.173], [1.924, 4.674, -11.132], [3.895, 4.401, -10.578], [2.448, 6.499, -10.503], [5.457, 1.793, -10.431], [2.783, 1.804, -9.735], [5.145, 6.57, -9.465], [1.172, 4.305, -9.465], [4.256, 1.088, -8.764], [4.626, 4.669, -8.725], [1.692, 6.241, -8.706], [1.375, 2.561, -8.697], [4.766, 2.898, -8.026], [0.861, 0.743, -8.002], [3.161, 5.443, -7.79], [0.501, 5.446, -7.23], [3.524, 0.713, -7.022], [2.126, 2.926, -6.995], [4.358, 6.221, -6.236], [1.969, 4.683, -6.221], [4.018, 2.574, -6.232], [1.638, 1.05, -6.224], [3.875, 4.348, -5.503], [2.448, 6.544, -5.5], [5.489, 1.815, -5.277], [2.827, 1.812, -4.737], [1.203, 4.342, -4.507], [5.116, 6.555, -4.514], [1.357, 2.582, -3.738], [4.298, 1.05, -3.738], [4.627, 4.682, -3.738], [1.687, 6.214, -3.738], [0.873, 0.713, -2.982], [4.781, 2.919, -2.982], [3.157, 5.448, -2.76], [5.819, 5.448, -2.225], [3.536, 0.713, -2.003], [2.119, 2.919, -2.003], [4.349, 6.214, -1.246], [1.965, 4.682, -1.246], [1.635, 1.05, -1.246], [4.019, 2.582, -1.246], [3.865, 4.345, -0.489], [2.449, 6.551, -0.489], [5.49, 1.816, -0.267], [2.827, 1.816, 0.267], [1.203, 4.345, 0.489], [5.111, 6.551, 0.489], [1.357, 2.582, 1.246], [4.298, 1.05, 1.246], [4.627, 4.682, 1.246], [1.687, 6.214, 1.246], [0.873, 0.713, 2.003], [4.781, 2.919, 2.003], [3.157, 5.448, 2.225], [0.494, 5.448, 2.76], [3.536, 0.713, 2.982], [2.119, 2.919, 2.982], [4.349, 6.214, 3.738], [1.965, 4.682, 3.738], [1.635, 1.05, 3.738], [4.019, 2.582, 3.738], [3.861, 4.346, 4.499], [2.441, 6.549, 4.482], [5.49, 1.822, 4.713], [2.828, 1.81, 5.249], [1.187, 4.353, 5.471], [5.099, 6.563, 5.479], [1.337, 2.58, 6.202], [1.66, 6.23, 6.207], [4.277, 1.058, 6.273], [4.613, 4.675, 6.251], [0.868, 0.716, 6.968], [4.772, 2.908, 7.021], [3.14, 5.471, 7.189], [5.804, 5.45, 7.753], [2.129, 2.895, 7.917], [3.564, 0.69, 8.031], [2.018, 4.662, 8.608], [1.665, 1.08, 8.67], [4.062, 2.569, 8.826], [4.356, 6.172, 8.809], [2.405, 6.611, 9.451], [3.823, 4.359, 9.481], [0.234, 1.838, 9.721], [2.803, 1.885, 10.246], [1.244, 4.454, 10.356], [4.95, 6.537, 10.641], [1.293, 2.749, 10.965], [1.464, 6.194, 11.003], [4.08, 4.748, 11.465], [3.546, 0.786, 11.672], [0.548, 0.969, 12.494], [2.68, 2.861, 13.092], [5.297, 3.157, 13.122], [2.778, 6.347, 13.16], [5.404, 6.163, 13.194], [3.956, 1.028, 14.311], [1.486, 4.595, 14.523], [4.053, 4.635, 14.542], [1.398, 1.069, 14.655], [2.722, 2.839, 15.79], [3.041, 6.462, 15.827], [5.348, 2.827, 15.784], [5.698, 6.493, 15.758], [3.85, 1.019, 17.064], [4.204, 4.655, 17.105], [1.186, 1.022, 17.139], [1.525, 4.659, 17.096], [5.358, 2.84, 18.405], [5.689, 6.476, 18.387], [2.695, 2.837, 18.402], [3.035, 6.469, 18.426], [1.203, 1.022, 19.717], [1.527, 4.657, 19.7], [3.87, 1.028, 19.696], [4.191, 4.646, 19.71]]}, "structure_relaxed_in_r2scan": {"lattice_angstrom": [[5.325, 0.0, 0.0], [0.659, 7.264, 0.0], [2.313, -0.76, 37.334]], "species": ["Pd", "Pd", "Cu", "Cu", "Cu", "Cu", "Cu", "Cu", "Cu", "Cu", "Pd", "Pd", "O", "O", "O", "Ga", "Ga", "Ga", "Ga", "O", "O", "O", "O", "O", "O", "Ga", "Ga", "Ga", "Ga", "O", "O", "O", "O", "O", "O", "Ga", "Ga", "Ga", "Ga", "O", "O", "O", "O", "O", "O", "Ga", "Ga", "Ga", "Ga", "O", "O", "O", "O", "O", "O", "Ga", "Ga", "Ga", "Ga", "O", "O", "O", "O", "O", "O", "Ga", "Ga", "Ga", "Ga", "O", "O", "O", "O", "O", "O", "Ga", "Ga", "Ga", "Ga", "O", "O", "O", "O", "O", "O", "Ga", "Ga", "Ga", "Ga", "O", "O", "O", "O", "O", "O", "Ga", "Ga", "Ga", "Ga", "O", "O", "O", "O", "O", "O", "Ga", "Ga", "Cu", "Cu", "Cu", "Pd", "Cu", "Pd", "Cu", "Cu", "Cu", "Cu", "Cu", "Cu", "Cu", "Pd", "Pd", "Cu", "Cu", "Cu", "Cu", "Cu", "Cu", "Pd", "Pd", "Cu", "Cu", "Cu", "Cu"], "cartesian_positions_angstrom": [[2.696, -0.011, -16.382], [3.032, 3.593, -16.354], [0.387, 3.637, -16.347], [0.688, 7.21, -16.329], [1.449, 1.795, -15.11], [4.284, 1.785, -15.073], [4.523, 5.397, -15.082], [1.876, 5.435, -15.066], [2.821, 0.056, -13.901], [2.873, 3.469, -13.862], [5.523, 3.558, -13.652], [0.218, 0.021, -13.681], [0.635, 5.406, -12.191], [3.371, 0.463, -12.081], [2.329, 2.954, -11.982], [4.284, 2.72, -11.671], [1.774, 1.077, -11.174], [4.57, 6.174, -11.194], [1.973, 4.654, -11.112], [3.922, 4.417, -10.59], [2.432, 6.508, -10.455], [5.444, 1.782, -10.452], [2.753, 1.788, -9.668], [5.136, 6.568, -9.455], [1.179, 4.3, -9.45], [4.254, 1.096, -8.782], [4.626, 4.682, -8.74], [1.69, 6.25, -8.704], [1.357, 2.566, -8.676], [4.761, 2.91, -8.019], [0.834, 0.744, -7.973], [3.162, 5.445, -7.771], [0.501, 5.449, -7.218], [3.519, 0.719, -7.013], [2.118, 2.928, -6.972], [4.36, 6.224, -6.239], [1.97, 4.688, -6.221], [4.014, 2.573, -6.236], [1.636, 1.049, -6.221], [3.875, 4.345, -5.493], [2.451, 6.546, -5.489], [5.486, 1.817, -5.267], [2.826, 1.812, -4.727], [1.203, 4.345, -4.501], [5.113, 6.555, -4.509], [1.357, 2.582, -3.738], [4.298, 1.05, -3.738], [4.627, 4.682, -3.738], [1.687, 6.214, -3.738], [0.873, 0.713, -2.982], [4.781, 2.919, -2.982], [3.157, 5.448, -2.76], [5.819, 5.448, -2.225], [3.536, 0.713, -2.003], [2.119, 2.919, -2.003], [4.349, 6.214, -1.246], [1.965, 4.682, -1.246], [1.635, 1.05, -1.246], [4.019, 2.582, -1.246], [3.865, 4.345, -0.489], [2.449, 6.551, -0.489], [5.49, 1.816, -0.267], [2.827, 1.816, 0.267], [1.203, 4.345, 0.489], [5.111, 6.551, 0.489], [1.357, 2.582, 1.246], [4.298, 1.05, 1.246], [4.627, 4.682, 1.246], [1.687, 6.214, 1.246], [0.873, 0.713, 2.003], [4.781, 2.919, 2.003], [3.157, 5.448, 2.225], [0.494, 5.448, 2.76], [3.536, 0.713, 2.982], [2.119, 2.919, 2.982], [4.349, 6.214, 3.738], [1.965, 4.682, 3.738], [1.635, 1.05, 3.738], [4.019, 2.582, 3.738], [3.86, 4.346, 4.491], [2.441, 6.549, 4.475], [5.49, 1.821, 4.702], [2.829, 1.811, 5.241], [1.186, 4.35, 5.461], [5.1, 6.564, 5.469], [1.337, 2.579, 6.201], [1.66, 6.225, 6.207], [4.279, 1.056, 6.269], [4.615, 4.676, 6.25], [0.872, 0.714, 6.957], [4.775, 2.906, 7.008], [3.14, 5.465, 7.176], [5.803, 5.448, 7.741], [2.138, 2.899, 7.902], [3.567, 0.682, 8.015], [2.023, 4.66, 8.604], [1.676, 1.075, 8.664], [4.067, 2.565, 8.824], [4.364, 6.172, 8.818], [2.408, 6.6, 9.438], [3.827, 4.356, 9.478], [0.243, 1.84, 9.692], [2.804, 1.879, 10.218], [1.245, 4.443, 10.34], [4.965, 6.549, 10.626], [1.296, 2.739, 10.961], [1.471, 6.177, 11.008], [4.102, 4.745, 11.478], [3.532, 0.802, 11.682], [0.574, 0.968, 12.482], [2.657, 2.899, 13.096], [5.286, 3.144, 13.134], [2.778, 6.342, 13.158], [5.394, 6.184, 13.181], [3.948, 1.051, 14.297], [1.472, 4.611, 14.526], [4.058, 4.649, 14.545], [1.4, 1.091, 14.646], [2.72, 2.86, 15.777], [3.034, 6.477, 15.812], [5.343, 2.843, 15.782], [5.685, 6.511, 15.743], [3.836, 1.039, 17.037], [4.2, 4.67, 17.097], [1.173, 1.028, 17.12], [1.522, 4.68, 17.071], [5.351, 2.847, 18.382], [5.688, 6.492, 18.355], [2.683, 2.854, 18.38], [3.032, 6.484, 18.404], [1.201, 1.033, 19.688], [1.52, 4.672, 19.671], [3.861, 1.042, 19.652], [4.185, 4.656, 19.679]]}}], "run_times": ["structure search with the learned potential PET-MAD (134 atoms): 647 s on 16 vCPUs (AMD EPYC).", "r²SCAN relaxation in our DFT code (134 atoms): 418 s on 16 vCPUs (AMD EPYC).", "r²SCAN single point in our DFT code (134 atoms): 565 s on 16 vCPUs (AMD EPYC)."]}